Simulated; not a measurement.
{"formula": "Fr8I3Br4", "space_group": "C2/m", "property": "electric field gradients and quadrupole couplings", "method": {"name": "r²SCAN+rVV10", "program": "dft", "known_error": "In our tests on 74 crystals, none a known magnet or with a U, 83 quadrupole couplings lay typically 10% from the measured ones, but small ones can be far off, and in four salts with nearly degenerate d orbitals Fe's Mössbauer splittings were mostly 1.6 to 3 times too large."}, "notes": ["The gradients are for atoms at rest. Vzz is the tensor's principal value of largest size. A coupling is the size of eQVzz/h, for the isotope's tabulated quadrupole moment Q (Stone, IAEA, INDC(NDS)-0833, 2021). A site's number counts its element's sites in the structure's order.", "Spin–orbit coupling is left out, which can move the gradients at and beside I. In our tests it moved some heavy elements' by next to nothing, and Bi's in Bi₂Se₃ by over half.", "The gradients are those of the magnetic state, whose order, uneven filling of the orbitals or slight distortion can give a site a gradient or an asymmetry that the structure's symmetry forbids. Where it makes a site's atoms differ, the largest is given. An NQR line leaves out the hyperfine field of that order, which would split it.", "The remaining notes are on the crystal's structure and ground state.", "Nearly all the compounds of Fr from which the hull is built are copies of like elements' compounds, so a missing competing phase is likelier than usual.", "Without a U, r²SCAN+rVV10 can turn an insulating oxide or halide with moments into a metal.", "r²SCAN+rVV10 can give a metal moments that are too large, or that the real one lacks, and can choose the wrong order."], "caution": "Some of these results are doubtful; see the notes after them.", "values": {"sites": {"Fr1": {"Vzz_1e21_V_per_m2": -2.78, "asymmetry": 1.0}, "Fr2": {"Vzz_1e21_V_per_m2": 8.29, "asymmetry": 0.62}, "Fr3": {"Vzz_1e21_V_per_m2": 7.47, "asymmetry": 0.33}, "Fr4": {"Vzz_1e21_V_per_m2": 9.11, "asymmetry": 0.28}, "I1": {"Vzz_1e21_V_per_m2": 0.61, "asymmetry": 0.04, "isotope": "127I", "quadrupole_coupling_size_MHz": 10.2, "highest_NQR_line_MHz": 3.05}, "I2": {"Vzz_1e21_V_per_m2": 0.82, "asymmetry": 0.92, "isotope": "127I", "quadrupole_coupling_size_MHz": 13.6, "highest_NQR_line_MHz": 3.64}, "Br1": {"Vzz_1e21_V_per_m2": 0.44, "asymmetry": 0.39, "Vzz_axis": "along c", "isotope": "79Br", "quadrupole_coupling_size_MHz": 3.28, "highest_NQR_line_MHz": 1.68}, "Br2": {"Vzz_1e21_V_per_m2": 0.45, "asymmetry": 0.99, "isotope": "79Br", "quadrupole_coupling_size_MHz": 3.38, "highest_NQR_line_MHz": 1.95}, "Br3": {"Vzz_1e21_V_per_m2": 0.59, "asymmetry": 0.92, "Vzz_axis": "at 42° to its shortest bond (to Fr)", "isotope": "79Br", "quadrupole_coupling_size_MHz": 4.37, "highest_NQR_line_MHz": 2.48}}}, "structure": {"cell": {"a": 15.187, "b": 15.193, "c": 10.751, "beta": 134.99}, "sites": [["Fr", "4g", 0, 0.2562, 0], ["Fr", "4h", 0, 0.2535, 0.5], ["Fr", "4i", 0.2587, 0, 0.5116], ["Fr", "4i", 0.2607, 0, 0.0086], ["I", "2a", 0, 0, 0], ["I", "4e", 0.25, 0.25, 0], ["Br", "2b", 0, 0.5, 0], ["Br", "2d", 0, 0.5, 0.5], ["Br", "4f", 0.25, 0.25, 0.5]], "relaxed_in": "r²SCAN+rVV10", "starting_structure": "a guess, made by putting other elements into another crystal's structure, with its cell estimated from like compounds, by learned potentials and a fit to DFT's volumes"}, "ground_state": {"method": "r²SCAN+rVV10", "program": "dft", "energy_above_hull_meV_per_atom": 78, "magnetic_order": "ferromagnetic", "kind_of_order_is_decided_in_this_method": false}, "notes_on_the_results": {"notes": ["At Br1, a coarser mesh of k-points changes the gradient by 5%.", "By Löwdin's projections, Br1's p orbital along the axis of Vzz holds 1.93 electrons, and the two across it 1.93 each on average; Br2's p orbital along the axis of Vzz holds 1.93 electrons, and the two across it 1.93 each on average; Br3's p orbital along the axis of Vzz holds 1.93 electrons, and the two across it 1.93 each on average. These counts move charge from anions to cations, so they compare only between sites with like neighbours, and to about 0.03 electron. In our tests an imbalance of under 0.2 electron followed the gradient poorly.", "At Fr1, Fr2, Fr3, Fr4, I1 and I2, a coarser mesh of k-points may change the gradient by up to a quarter, or by 0.04 × 10²¹ V/m² where it is small.", "We haven't compared a gradient at Fr1, Fr2, Fr3 and Fr4 with measurement, so the known error doesn't cover it.", "Where the asymmetry is near 1, Vzz's sign and axis say little.", "The remaining notes are on the crystal's structure and ground state.", "The magnetic order is undecided, since a rougher run with opposed spins, which are slight within the atomic spheres, ended near or below parallel spins and wasn't followed up."]}, "run_times": {"this_property": ["r²SCAN+rVV10 single point with electric field gradients, 2 runs (15 atoms, spin-polarised): 2.9 min (5×5×5 k-mesh) and 4.9 min (6×6×6 k-mesh) on 16 vCPUs (Intel Xeon).", "r²SCAN+rVV10 single point (15 atoms, 5×5×5 k-mesh, spin-polarised): 4.0 min on 16 vCPUs (Intel Xeon).", "Together these used 3.1 vCPU-hours."]}}